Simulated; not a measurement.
{"material": "amorphous Zn₄₇In₂₉Sn₁₇Ga₇ oxide", "family": "amorphous oxide semiconductors", "design": {"base": "Zn", "second": "Sn", "second_percent": 17, "third": "Ga", "third_percent": 7, "fourth": "In", "fourth_percent": 29}, "nominal_atomic_percent": {"Ga": 2.98, "In": 12.34, "O": 57.45, "Sn": 7.23, "Zn": 20.0}, "method": "One cell of this glass, which learned potentials quenched from the melt and DFT then relaxed. One cell's values scatter about the glass's. Springs kept the hot anions from pairing. So fast a quench leaves more disorder than a real glass has, and the composition may really crystallise or unmix. VASP then calculated the cells in r²SCAN+rVV10 at one k-point, without spin. A cell counts as relaxed if no force is over 0.15 eV/Å. A learned potential proposes how the ions follow a strain or a field, and directions in which it slides are pinned. That can leave one cell's modulus a fifth too high. The moduli are Voigt's averages, an upper bound. Neighbours are counted within 1.32 times the cation's usual distance to its three nearest anions, and their means are over the cations. The mean bond length averages each kind of bond's median. The formation energy is from the elements' crystals and molecules, whose runs had their own cutoff and k-meshes, with no correction. The electrons' responses are plain r²SCAN's. ε∞ is from our DFT code, by perturbation theory on a 3×3×3 mesh, with the cells as VASP had relaxed them. The ions' part of κ is VASP's, with Born charges from a finite field at one k-point. The spectrum is VASP's, of independent electrons on a 3×3×3 mesh, with the empty bands raised by HSE06's shift. Tauc's line is fitted where α is 30,000 to 200,000 per cm, and no gap is given where it ends well below the cells' lowest transitions. The index is at 633 nm, from our DFT code's ε∞, with that spectrum's dispersion.", "check_against_measurements": {"summary": "Against measurements on dense films and bulk glasses of oxides and oxynitrides, this method's mean error, and its root-mean-square error in a change, were: density 1% low and 5% (45 cases); Young's modulus 18% low and 21% (29 cases); index 1% high and 3% (34 cases); dielectric constant κ 3% low and 37% (76 cases); Tauc gap 13% low and 23% (31 cases, and 1 with no value). Over amorphous materials of all sorts, they were 1% high and 2% for 50 bond lengths, and 1% high and 13% for 53 coordination numbers. No formation energy or thermal conductivity was compared. Those cases had ε∞ from VASP's finite field at one k-point, so the index and κ with our DFT code's ε∞ haven't been compared with measurements.", "properties": {"density": {"bar": "met", "least_change_taken_as_resolved": "12%"}, "Young's modulus": {"bar": "missed, with an error in a change of 21% (23% among films), against a bar of 11% and 64% for predicting no change", "least_change_taken_as_resolved": "26%"}, "refractive index": {"bar": "missed, with an error in a change of 4.1% among films, against a bar of 3.5% and 19% for predicting no change", "least_change_taken_as_resolved": "7%"}, "dielectric constant κ": {"bar": "missed, with an error in a change of 37% (45% among films), against a bar of 15% and 90% for predicting no change", "least_change_taken_as_resolved": "57%"}, "mean bond length": {"bar": "missed, with an error in a change of 2.7% among films, against a bar of 2% and 22% for predicting no change", "least_change_taken_as_resolved": "4%"}, "mean coordination number": {"bar": "missed, with an error in a change of 13% (15% among films), against a bar of 10% and 69% for predicting no change", "least_change_taken_as_resolved": "17%"}}}, "atoms_in_the_cell": {"Ga": 3, "In": 13, "O": 58, "Sn": 7, "Zn": 20}, "density_g_per_cm3": 6.223, "youngs_modulus_gpa": 107.75, "mean_coordination": 4.837, "mean_bond_length_angstrom": 2.043, "formation_energy_ev_per_atom": -1.717, "static_dielectric_constant": 14.088, "refractive_index": 2.127, "bulk_modulus_gpa": 111.424, "shear_modulus_gpa": 40.24, "electronic_dielectric_constant": 4.268, "hse06_gap_between_levels_at_gamma_ev": 2.377, "failures": [], "structure_from_the_learned_potential": {"cubic_cell_side_angstrom": 10.883, "positions_angstrom": {"Ga": [[9.012, 3.956, 0.305], [7.241, 9.898, 2.519], [3.737, 7.458, 9.405]], "In": [[6.717, 5.509, 9.163], [3.36, 0.962, 5.277], [4.138, 10.482, 2.325], [10.245, 5.677, 2.698], [3.163, 1.267, 9.947], [1.102, 9.112, 10.662], [8.602, 3.779, 5.36], [10.343, 4.538, 8.354], [5.336, 2.53, 7.663], [9.394, 9.522, 8.084], [1.314, 5.787, 0.39], [6.283, 2.087, 0.586], [8.864, 7.273, 0.101]], "O": [[7.869, 2.117, 4.377], [7.942, 10.461, 9.442], [10.48, 8.283, 9.36], [3.638, 8.584, 3.708], [0.812, 2.758, 8.817], [6.662, 4.43, 4.178], [4.146, 5.961, 5.622], [10.526, 6.216, 7.0], [6.215, 4.527, 7.34], [7.711, 9.905, 4.286], [2.427, 7.484, 10.644], [9.239, 3.133, 7.271], [2.557, 9.937, 5.98], [5.694, 9.198, 1.899], [8.813, 5.143, 9.734], [9.93, 0.608, 7.891], [4.635, 5.949, 9.219], [7.586, 0.644, 1.623], [7.919, 3.263, 1.629], [1.821, 1.724, 0.683], [10.634, 4.434, 1.023], [4.63, 9.105, 9.379], [6.618, 2.26, 9.393], [10.667, 7.438, 1.07], [1.605, 7.231, 5.038], [2.505, 3.721, 3.677], [5.233, 3.067, 2.234], [10.674, 1.742, 2.843], [2.099, 10.445, 9.251], [4.514, 2.757, 5.676], [7.27, 7.459, 9.74], [3.819, 3.147, 9.162], [6.958, 1.239, 6.993], [9.233, 2.289, 10.253], [1.502, 6.29, 2.512], [8.233, 5.869, 1.682], [4.923, 5.967, 2.312], [10.564, 8.927, 6.42], [7.949, 8.45, 6.953], [10.427, 4.377, 4.42], [1.694, 4.15, 6.562], [2.698, 7.869, 7.792], [5.21, 0.54, 4.183], [10.738, 10.781, 0.439], [2.243, 9.7, 1.506], [2.726, 0.98, 3.156], [1.138, 5.517, 9.169], [3.92, 0.895, 7.692], [9.671, 7.255, 3.955], [2.873, 4.409, 0.871], [8.14, 5.736, 6.042], [4.564, 0.879, 0.567], [8.513, 9.033, 1.442], [6.174, 4.446, 0.076], [4.871, 8.884, 6.574], [1.148, 1.332, 5.513], [0.444, 9.749, 3.453], [6.362, 7.368, 4.586]], "Sn": [[1.038, 0.366, 2.121], [3.477, 9.859, 7.846], [6.519, 4.795, 2.095], [6.14, 5.711, 5.65], [8.293, 1.614, 8.481], [9.298, 7.405, 5.873], [3.357, 7.897, 5.62]], "Zn": [[0.229, 1.844, 10.447], [2.307, 4.061, 8.389], [0.848, 7.292, 8.132], [5.254, 7.682, 3.012], [0.867, 5.551, 5.524], [7.05, 0.568, 5.225], [5.736, 2.52, 4.049], [8.787, 1.829, 2.706], [0.663, 10.196, 5.37], [3.248, 4.202, 5.43], [6.567, 8.955, 5.646], [9.928, 8.675, 2.682], [0.813, 2.809, 4.142], [8.824, 10.692, 0.3], [3.154, 5.307, 2.678], [0.425, 1.833, 7.188], [1.799, 8.143, 3.06], [3.146, 2.721, 1.989], [4.273, 4.562, 10.538], [6.493, 9.18, 9.476]]}}, "structure_relaxed_by_dft": {"cubic_cell_side_angstrom": 10.836, "positions_angstrom": {"Ga": [[8.961, 3.965, 0.312], [7.208, 9.844, 2.506], [3.722, 7.415, 9.354]], "In": [[6.698, 5.497, 9.086], [3.356, 0.95, 5.255], [4.119, 10.424, 2.306], [10.206, 5.636, 2.694], [3.116, 1.269, 9.901], [1.084, 9.06, 10.626], [8.548, 3.77, 5.357], [10.312, 4.523, 8.317], [5.311, 2.509, 7.623], [9.343, 9.495, 8.05], [1.32, 5.757, 0.392], [6.255, 2.064, 0.578], [8.845, 7.243, 0.061]], "O": [[7.84, 2.102, 4.377], [7.9, 10.441, 9.401], [10.41, 8.243, 9.321], [3.623, 8.545, 3.681], [0.831, 2.749, 8.806], [6.638, 4.416, 4.154], [4.116, 5.942, 5.603], [10.464, 6.192, 6.967], [6.191, 4.481, 7.286], [7.723, 9.824, 4.274], [2.436, 7.452, 10.622], [9.184, 3.13, 7.258], [2.54, 9.885, 5.941], [5.668, 9.146, 1.844], [8.791, 5.156, 9.683], [9.896, 0.615, 7.86], [4.601, 5.892, 9.11], [7.545, 0.643, 1.622], [7.878, 3.245, 1.638], [1.818, 1.723, 0.699], [10.609, 4.394, 1.014], [4.597, 9.079, 9.34], [6.585, 2.278, 9.351], [10.643, 7.422, 1.056], [1.568, 7.213, 5.014], [2.502, 3.698, 3.671], [5.212, 3.046, 2.217], [10.627, 1.731, 2.854], [2.064, 10.398, 9.203], [4.511, 2.739, 5.636], [7.209, 7.435, 9.707], [3.816, 3.115, 9.119], [6.927, 1.201, 6.974], [9.18, 2.294, 10.214], [1.488, 6.245, 2.518], [8.225, 5.833, 1.649], [4.903, 5.936, 2.31], [10.501, 8.903, 6.39], [7.891, 8.414, 6.949], [10.368, 4.353, 4.414], [1.669, 4.123, 6.549], [2.672, 7.835, 7.751], [5.214, 0.495, 4.165], [10.694, 10.745, 0.438], [2.234, 9.649, 1.499], [2.723, 0.968, 3.159], [1.142, 5.512, 9.129], [3.887, 0.893, 7.615], [9.603, 7.214, 3.928], [2.871, 4.388, 0.861], [8.093, 5.725, 6.04], [4.538, 0.862, 0.55], [8.47, 8.977, 1.412], [6.171, 4.458, 0.062], [4.845, 8.821, 6.559], [1.154, 1.326, 5.504], [0.434, 9.708, 3.439], [6.354, 7.338, 4.549]], "Sn": [[1.036, 0.366, 2.12], [3.448, 9.815, 7.806], [6.5, 4.778, 2.082], [6.106, 5.692, 5.619], [8.259, 1.615, 8.451], [9.24, 7.387, 5.844], [3.323, 7.867, 5.586]], "Zn": [[0.217, 1.851, 10.427], [2.32, 4.071, 8.374], [0.833, 7.272, 8.074], [5.24, 7.654, 2.982], [0.857, 5.525, 5.494], [7.062, 0.538, 5.214], [5.734, 2.488, 4.025], [8.753, 1.821, 2.703], [0.636, 10.178, 5.347], [3.237, 4.179, 5.42], [6.521, 8.924, 5.63], [9.877, 8.639, 2.668], [0.809, 2.804, 4.149], [8.788, 10.65, 0.3], [3.146, 5.281, 2.682], [0.448, 1.825, 7.179], [1.778, 8.106, 3.033], [3.153, 2.704, 1.986], [4.27, 4.535, 10.483], [6.458, 9.163, 9.438]]}}, "run_times": ["r²SCAN response to a field in our DFT code, 4 runs (99 to 101 atoms): 30 to 40 s each on one H100."]}